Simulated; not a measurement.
{"reaction": "[Pb(NMe2)2]2 → 2 Pb(NMe2)2", "what": "Splitting the dimer of bis(dimethylamido)lead, in the gas", "ligands": {"NMe2": "dimethylamido"}, "about": "Each species is calculated as one uncharged molecule in vacuum, in its lowest form found, whatever its form in a real solid, liquid or vapour. Molecules are chosen to fill series, and some have never been made.", "series": ["Splitting the dimer of M(NMe2)2, in the gas", "Splitting the dimer of PbZ2, in the gas"], "method": {"program": "The DFT code, in Gaussian basis sets, with all electrons and scalar relativity (X2C).", "structures": "Shapes, conformers and spins were searched with the learned potential OrbMol-v2. The lowest few of each spin were then relaxed in PBE0-D3(BJ), which also gave the harmonic vibrations. That used x2c-TZVPPall on C and H, and the energies' basis on other atoms.", "energies": "Single points on those structures, each with a search for lower electronic states, in x2c-TZVPPall (quadruple zeta from K on) with added diffuse functions, and with no counterpoise correction. Open shells are unrestricted, and so is a singlet where that lowers it. Each species has the spin that is lowest in ωB97M-V, which is the main method. ωB97M(2) is a double hybrid.", "CCSD(T)": "On restricted Hartree–Fock orbitals, in x2c-TZVPPall, plus MP2's change on going to x2c-QZVPPall with added diffuse functions. Hf to Hg instead have cc-pwCVTZ-PP and cc-pwCVQZ-PP, with core potentials. The valence is correlated, with any shells just under it, and the rest is frozen. It isn't extrapolated to a complete basis.", "thermal_terms": "An ideal gas at 1 bar, of rigid rotors with PBE0-D3(BJ)'s unscaled harmonic vibrations. The entropy of modes under about 100 cm⁻¹ is damped by Grimme's formula. Only one conformer counts, so entropies and free energies of floppy molecules are rough. All the methods share these terms, and the spin–orbit shift.", "charges_and_bond_orders": "Intrinsic charges and spin populations come from the DFT code's own form of intrinsic atomic orbitals, and bond orders are Wiberg–Mayer indices in similar orbitals.", "spin_orbit_coupling": "Its shift is that of self-consistent two-component PBE0, in a triple-zeta basis with spin–orbit core potentials on heavy atoms. A light degenerate radical has its first-order lowering instead, and a free F, Cl or Br atom has its hydride's shift plus that lowering (an atom's from the DFT code's built-in PBE atom)."}, "check_against_measurements": "This reaction counts as unchecked, as the check had too few cases like it. On 20 measured enthalpies of splitting dimers (halides of Li, Na, K, Al, Ga, In, Sn and Fe, and Al2Me6), ωB97M-V is off by a mean of 5 kJ/mol (3.1%), and passes the marks that were set beforehand.", "check_of_the_search": "Of 139 random reactions that were searched again, with 2.5 times the effort and other random starts, 0 of 263 species and 2 of 32 saddles came out over 4 kJ/mol lower. The largest fall in a barrier was 41 kJ/mol (13%). The reaction enthalpies moved by a mean of 0.1 kJ/mol (0.04%). That leaves out 1 whose repeat hadn't ended.", "products_less_reactants": {"enthalpy_at_298_K_kJ_per_mol": {"ωB97M-V": 148.8, "PBE0-D3(BJ)": 138.7, "r²SCAN-D4": 137.1, "ωB97M(2)": 148.8, "CCSD(T)": 154.1}, "agreement": "The 5 values agree on its sign. They span 17 kJ/mol, or 11% of ωB97M-V's.", "its_parts_kJ_per_mol": {"ωB97M-V electronic energy": 155.7, "spin–orbit shift": -1.8, "PBE0-D3(BJ) zero-point energy": -4.6, "heating to 298 K": -0.4}, "PBE0-D3(BJ)_entropy_at_298_K_J_per_mol_K": 209, "ωB97M-V_Gibbs_energy_at_1_bar_kJ_per_mol": {"298 K": 86, "500 K": 43, "700 K": 0}, "D3(BJ)_dispersion's_part_of_PBE0's_value_kJ_per_mol": 38.1}, "ceilings_on_the_rate": {"method": "A rough ceiling, as no path was searched: the equilibrium constant, times the rate at which the two products would rejoin if every collision of hard spheres 5 Å across did so, and at most kT/h. A barrier to rejoining, a change of spin or the need to line up makes the real rate lower, perhaps by powers of ten. It's the forward rate alone, in the high-pressure limit, so a small molecule at a reactor's pressure can be far slower, and a surface far faster. The rates aren't checked against measurements, and an error of 10 kJ/mol changes one 8-fold at 300 °C. The methods share their entropies, whose error can be tenfold too, and isn't in the spread.", "200 °C": {"log10_of_the_rate_per_s": {"ωB97M-V": 3.8, "PBE0-D3(BJ)": 5.0, "r²SCAN-D4": 5.1, "ωB97M(2)": 3.8, "CCSD(T)": 3.3}, "spread_across_methods_in_powers_of_ten": 1.9, "in_ωB97M-V": {"set_by": "the products' parting", "ΔH_kJ_per_mol": 146, "log10_of_the_prefactor_of_exp(−ΔH/RT)_per_s": 20.0}}, "300 °C": {"log10_of_the_rate_per_s": {"ωB97M-V": 6.7, "PBE0-D3(BJ)": 7.6, "r²SCAN-D4": 7.8, "ωB97M(2)": 6.7, "CCSD(T)": 6.2}, "spread_across_methods_in_powers_of_ten": 1.5, "in_ωB97M-V": {"set_by": "the products' parting", "ΔH_kJ_per_mol": 144, "log10_of_the_prefactor_of_exp(−ΔH/RT)_per_s": 19.8}}, "400 °C": {"log10_of_the_rate_per_s": {"ωB97M-V": 8.7, "PBE0-D3(BJ)": 9.4, "r²SCAN-D4": 9.6, "ωB97M(2)": 8.7, "CCSD(T)": 8.3}, "spread_across_methods_in_powers_of_ten": 1.3, "in_ωB97M-V": {"set_by": "the products' parting", "ΔH_kJ_per_mol": 143, "log10_of_the_prefactor_of_exp(−ΔH/RT)_per_s": 19.7}}}, "species": [{"species": "[Pb(NMe2)2]2", "name": "bis(dimethylamido)lead dimer", "formula": "C8H24N4Pb2", "spin": "singlet", "starts_relaxed": {"by the learned potential": 72, "by DFT, until clearly higher": 2}, "in_PBE0-D3(BJ)": {"bonds_to_the_centre": [{"ligand": "NMe2", "count": 2, "binds": "bridging", "distances_Å": {"Pb–N": [2.352, 2.385]}, "sum_of_those_bonds'_orders": 1.08, "ligand's_intrinsic_charge_e": -0.28}, {"ligand": "NMe2", "count": 1, "distances_Å": {"Pb–N": 2.156}, "bond_order": 0.88, "relaxed_force_constant_N_per_m": 214, "ligand's_intrinsic_charge_e": -0.4}, {"ligand": "NMe2", "count": 1, "distances_Å": {"Pb–N": 2.204}, "bond_order": 0.75, "relaxed_force_constant_N_per_m": 159, "ligand's_intrinsic_charge_e": -0.44}], "angles_degrees": {"N–Pb–N": [79, 97]}, "distance_between_the_centres_Å": 3.578, "bond_order_between_the_centres": 0.03, "centre's_charge_e": {"intrinsic": 0.7, "Bader": 1.07}, "dipole_moment_D": 0.42, "highest_filled_level_eV": -5.24, "orbital_gap_eV": 4.28, "zero_point_energy_kJ_per_mol": 854.6, "entropy_at_298_K_J_per_mol_K": 660, "strongest_harmonic_infrared_bands_[cm⁻¹,km/mol]": [[943, 178], [2913, 366], [2939, 266], [2972, 308], [2978, 258]], "atoms_Å": "Pb 0.000 0.000 0.000; C -2.406 -0.761 -1.822; N -2.064 -1.106 -0.451; C -3.116 -0.668 0.449; H -2.392 0.328 -1.982; H -3.415 -1.104 -2.083; H -1.709 -1.229 -2.520; H -3.264 0.421 0.404; H -2.874 -0.921 1.481; H -4.079 -1.132 0.196; C 0.255 1.162 2.848; N -0.171 -0.018 2.150; C -0.652 -1.024 3.045; H -0.561 1.622 3.430; H 1.072 0.956 3.559; H 0.620 1.924 2.152; H -0.974 -1.921 2.510; H 0.118 -1.341 3.770; H -1.514 -0.677 3.641; Pb -1.352 -3.312 -0.056; C 1.673 -2.626 0.812; N 0.741 -2.254 -0.238; C 1.400 -2.318 -1.534; H 2.062 -3.642 0.661; H 2.540 -1.951 0.843; H 1.192 -2.584 1.790; H 1.906 -3.280 -1.680; H 0.672 -2.204 -2.339; H 2.169 -1.538 -1.636; C -2.735 -4.060 -2.712; N -1.407 -3.838 -2.196; C -0.558 -4.950 -2.545; H -3.184 -5.018 -2.394; H -2.731 -4.071 -3.813; H -3.417 -3.263 -2.406; H 0.439 -4.839 -2.111; H -0.425 -5.015 -3.636; H -0.951 -5.932 -2.222"}}, {"species": "Pb(NMe2)2", "name": "bis(dimethylamido)lead", "formula": "C4H12N2Pb", "spin": "singlet", "spins_tried": ["singlet", "triplet"], "starts_relaxed": {"by the learned potential": 38, "by DFT, until clearly higher": 3}, "in_PBE0-D3(BJ)": {"bonds_to_the_centre": [{"ligand": "NMe2", "count": 2, "distances_Å": {"Pb–N": 2.14}, "bond_order": 0.97, "relaxed_force_constant_N_per_m": 230, "ligand's_intrinsic_charge_e": -0.34}], "angles_degrees": {"N–Pb–N": [98]}, "centre's_charge_e": {"intrinsic": 0.67, "Bader": 1.01}, "dipole_moment_D": 0.83, "highest_filled_level_eV": -5.44, "orbital_gap_eV": 3.89, "zero_point_energy_kJ_per_mol": 425.0, "entropy_at_298_K_J_per_mol_K": 434, "strongest_harmonic_infrared_bands_[cm⁻¹,km/mol]": [[980, 212], [1239, 93], [2951, 545], [2956, 94], [2978, 231]], "atoms_Å": "Pb 0.000 0.000 0.000; C 0.674 -2.962 -0.616; N 1.200 -1.771 -0.009; C 2.548 -1.938 0.454; H 1.313 -3.320 -1.438; H -0.324 -2.786 -1.029; H 0.584 -3.793 0.101; H 2.625 -2.651 1.290; H 2.969 -0.989 0.784; H 3.194 -2.325 -0.350; C 0.829 2.452 1.706; N 0.983 1.028 1.598; C 1.751 0.474 2.676; H 0.386 2.745 2.670; H 1.789 2.985 1.621; H 0.178 2.838 0.915; H 1.339 0.781 3.650; H 1.741 -0.615 2.646; H 2.803 0.802 2.662"}}], "notes_on_the_results": {"remarks": ["The dimer is bridged by 2 NMe2."]}, "run_times": ["search over shapes, conformers and spins, with the learned potential OrbMol-v2, 2 runs (19 to 38 atoms): 123 to 858 s each on 4 vCPUs (AMD EPYC).", "PBE0-D3(BJ) relaxations and vibrations, in the DFT code (38 atoms): 751 s on 16 vCPUs (Intel Xeon).", "single points in four functionals, with PBE0's charges and bond orders, in the DFT code (38 atoms): 414 s on 16 vCPUs (AMD EPYC).", "PBE0-D3(BJ) relaxations and vibrations, in the DFT code (19 atoms): 431 s on 8 vCPUs (AMD EPYC).", "single points in four functionals, with PBE0's charges and bond orders, in the DFT code (19 atoms): 162 s on 8 vCPUs (AMD EPYC).", "PBE0 single points without and with spin–orbit coupling, in the DFT code (38 atoms): 36 s on 16 vCPUs (AMD EPYC).", "CCSD(T) in a triple-zeta basis, and MP2 in a quadruple-zeta one, in the DFT code (38 atoms): 142 s on one H200.", "PBE0 single points without and with spin–orbit coupling, in the DFT code (19 atoms): 14 s on 8 vCPUs (AMD EPYC).", "CCSD(T) in a triple-zeta basis, and MP2 in a quadruple-zeta one, in the DFT code (19 atoms): 161 s on 32 vCPUs (AMD EPYC)."]}